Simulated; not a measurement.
{"formula": "TaFePt2", "space_group": "P4/mmm", "property": "plasma frequency and Fermi velocity", "method": {"name": "r²SCAN", "program": "The DFT code and BoltzTraP2 26.3.1", "known_error": "In our tests on 28 metals, its plasma frequencies missed the measured ones by 13% in the median and were mostly too high, most of all in the magnets Fe and FeSn, at 1.7 and 2.6 times the measured."}, "notes": ["BoltzTraP2 interpolated the bands from 168 irreducible k-points. The sums over the Fermi surface are at 300 K, without spin–orbit coupling. The plasma frequency is Drude's, unscreened. All electrons are taken to have one mean free path λ, which isn't calculated. Correlations that make electrons heavier are left out.", "These are the figures of the magnetic order that is given, and can change much with that order.", "The remaining notes are on the crystal's structure and ground state.", "r²SCAN puts the magnetic metals Cr, Fe and Co too low in energy beside many of their compounds, so one that has been made can seem unstable, most of all where that element is among its competing phases.", "r²SCAN can give a metal moments that are too large, or that the real one lacks, and can choose the wrong order."], "caution": "The crystal's structure or ground state is in some doubt; see the notes after the results.", "values": {"plasma_frequency_eV": 3.47, "rms_fermi_velocity_1e5_m_per_s": 3.37, "resistivity_times_mean_free_path_1e-16_ohm_m2": 14.4, "lowest_plasma_frequency_eV": 2.78, "highest_plasma_frequency_eV": 3.77, "resistivity_times_mean_free_path_along_best_axis_1e-16_ohm_m2": 12.6, "resistivity_times_mean_free_path_along_worst_axis_1e-16_ohm_m2": 20.0}, "structure": {"cell": {"a": 3.871, "c": 3.958}, "sites": [["Ta", "1a", 0, 0, 0], ["Fe", "1c", 0.5, 0.5, 0], ["Pt", "2e", 0, 0.5, 0.5]], "relaxed_in": "r²SCAN", "starting_structure": "a calculated one from the Alexandria database"}, "ground_state": {"method": "r²SCAN", "program": "dft", "energy_above_hull_meV_per_atom": 97, "magnetic_order": "antiferromagnetic"}, "notes_on_the_results": {"notes": ["The plasma frequency is 3.77 eV in the ab plane and 2.78 along c, with a root mean square of 3.47. On their own k-mesh, these sums have 0.60 states per eV and atom at the Fermi level.", "The resistivity times λ is 12.6 × 10⁻¹⁶ Ω m² in the ab plane and 20.0 along c, with a harmonic mean of 14.4.", "The remaining notes are on the crystal's structure and ground state.", "Another structure of this formula, one from Alexandria in space group I4/mmm, lies 96 meV per atom below the crystal."]}, "run_times": {"this_property": ["r²SCAN single point with band energies, 3 runs (8 atoms, 810 k-points, spin-polarised): from 11 s (bands at 72 k-points) to 35 s (bands at 320 k-points) on 16 vCPUs, summing to 64 s.", "BoltzTraP2, band interpolation and Boltzmann transport, 2 runs (8 atoms, 10 bands): 7 s (72 irreducible k-points) and 7 s (168 irreducible k-points) on 4 vCPUs (AMD EPYC).", "Together these used 18 vCPU-minutes."]}}